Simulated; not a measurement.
{"formula": "Ta3W", "space_group": "Cmmm", "property": "Bader charges", "method": {"name": "r²SCAN, with Bader's analysis of the density", "program": "our DFT code", "known_error": "In our tests on over 100 crystals, our DFT code's and VASP's mean charges of an element differed by 0.01 e in the median, and by about 0.3 e at most, in perchlorates, where our DFT code's match a calculation with all the electrons."}, "notes": ["Sites are numbered by element in the order of the structure's list, and are given only where an element's atoms differ by 0.05 e or more.", "A Bader charge is not an oxidation state: in a salt it's usually smaller, and in an alloy it also counts how the atoms share the space.", "Our own script averages the atoms' charges, and gives any maximum of the density on a bond between two like atoms of a non-metal or metalloid to those atoms.", "Electrons between the atoms, as in an electride, count as an atom's unless the density has a maximum there.", "The values leave out spin–orbit coupling."], "caution": "The crystal's structure or ground state is in some doubt; see the notes after the results.", "values": {"mean_charges_e": {"Ta": 0.16, "W": -0.48}, "charges_of_unlike_sites_e": {"Ta1": -0.01, "Ta2": 0.25}, "mean_basin_volumes_Å3": {"Ta": 17.1, "W": 18.4}}, "structure": {"cell": {"a": 3.248, "b": 4.663, "c": 9.199}, "sites": [["Ta", "2a", 0, 0, 0], ["Ta", "4l", 0, 0.5, 0.2578], ["W", "2d", 0, 0, 0.5]], "relaxed_in": "r²SCAN", "starting_structure": "a calculated one from the Alexandria database"}, "ground_state": {"method": "r²SCAN", "program": "our DFT code", "energy_above_hull_meV_per_atom": 39, "magnetic_order": "none"}, "notes_on_the_results": {"notes": ["The remaining notes are on the crystal's structure and ground state.", "The crystal lies 39 meV per atom above another structure of this formula, one from Alexandria in space group Immm."]}, "run_times": {"this_property": ["Our DFT code, r²SCAN single point with Bader charges (4 atoms, 3,000 k-points): 31 s on 4 vCPUs (AMD EPYC)."]}}